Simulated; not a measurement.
{"formula": "Ba3CaNb2O9", "space_group": "P-3m1", "property": "dielectric response", "method": {"name": "r²SCAN perturbation theory, at 0 K", "program": "dft", "known_error": "In our tests against measurements, in r²SCAN, electronic permittivities under 5, in transition metals' compounds, were typically 10% off (4 crystals), and static ones over 40 were from 6 to 130% too high, the largest worst (8, mostly measured at room temperature)."}, "notes": ["The indices and the reflectance, at normal incidence, hold well below the gap and above the vibrations, and the polarisability is by Clausius and Mossotti's relation. A single permittivity is a mean over directions, and the single index and the reflectance follow from the mean electronic permittivity. The principal indices are listed lowest first, and the birefringence is their spread.", "Tensors have x along a and y in the plane of a and b, and a Born tensor is that of the atom at its site's listed position, with a row for each direction of the field. An element's sites are numbered in the structure's order.", "The listed frequencies are harmonic, at Γ and transverse, with each degenerate set given once. Stability away from Γ wasn't calculated.", "The remaining notes are on the crystal's structure and ground state.", "In a wide-gap oxide of Ti, V, Nb, Ta, Mo or W, the gap in r²SCAN is typically 0 to 15% below the measured edge of absorption, by our tests."], "structure": {"cell": {"a": 5.913, "c": 7.303}, "sites": [["Ba", "1a", 0, 0, 0], ["Ba", "2d", "1/3", "2/3", 0.3271], ["Ca", "1b", 0, 0, 0.5], ["Nb", "2d", "1/3", "2/3", 0.8295], ["O", "3e", 0.5, 0, 0], ["O", "6i", 0.177, 0.823, 0.6867]], "relaxed_in": "r²SCAN", "starting_structure": "a calculated one from the Materials Project"}, "values": {"static_permittivity": 80.2, "electronic_permittivity": 4.41, "ionic_permittivity": 75.8, "refractive_index": 2.1, "principal_refractive_indices": [2.071, 2.115, 2.115], "birefringence": 0.045, "reflectance_below_the_gap": 0.126, "electronic_polarisability_Å3_per_formula_unit": 28.1, "static_permittivity_tensor": [[102, 0, 0], [0, 102, 0], [0, 0, 36.5]], "electronic_permittivity_tensor": [[4.47, 0, 0], [0, 4.47, 0], [0, 0, 4.29]], "born_charges_e": [{"site": "Ba1", "mean": 2.7, "tensor": [[3.03, 0, 0], [0, 3.03, 0], [0, 0, 2.03]]}, {"site": "Ba2", "mean": 2.76, "tensor": [[2.63, 0, 0], [0, 2.63, 0], [0, 0, 3.01]]}, {"site": "Ca", "mean": 3.13, "tensor": [[3.0, 0, 0], [0, 3.0, 0], [0, 0, 3.38]]}, {"site": "Nb", "mean": 6.66, "tensor": [[6.95, 0, 0], [0, 6.95, 0], [0, 0, 6.07]]}, {"site": "O1", "mean": -2.94, "tensor": [[-1.86, 0, 0], [0, -4.25, -1.6], [0, -1.36, -2.72]]}, {"site": "O2", "mean": -2.64, "tensor": [[-3.04, 0.63, -0.84], [0.63, -2.31, 0.49], [-0.89, 0.51, -2.57]]}], "infrared_active_frequencies_cm-1": [77, 82, 96, 109, 111, 155, 214, 254, 291, 317, 386, 405, 476, 537, 618, 803], "permittivity_that_each_adds": [40.7, 4.83, 6.89, 6.66, 2.33, 7.46, 2.42, 2.86, 0.0, 0.14, 0.0, 0.01, 0.3, 0.54, 0.67, 0.02], "other_optical_frequencies_cm-1": [64, 80, 83, 99, 119, 225, 249, 276, 346, 401, 611, 818], "highest_polar_longitudinal_frequency_cm-1": 820}, "measured": ["Measured: highest zone-centre phonon 820.5 cm⁻¹ (powder, 295 K, Raman).", "Measured: static permittivity 43 (powder, microwave dielectric measurement)."], "ground_state": {"method": "r²SCAN", "program": "dft", "energy_above_hull_meV_per_atom": 0, "magnetic_order": "none"}, "notes_on_the_results": {"notes": ["Of the 75.8 that the ions add to the mean permittivity, 40.7 comes from the vibration at 77 cm⁻¹ (kinetic energy 71% O and 28% Ba), 7.46 from that at 155 cm⁻¹ (40% Nb, 38% O and 15% Ba) and 6.89 from that at 96 cm⁻¹ (91% Ba). The polar vibrations' mean frequency, weighted by what each adds and taken over inverse squares, is 90 cm⁻¹.", "The lowest optical vibration's kinetic energy is 100% O, and the highest one's 94% O.", "The structure's symmetry forbids piezoelectricity."]}, "run_times": {"this_property": ["r²SCAN DFPT Γ-point phonons, permittivity and Born charges with their ground state (15 atoms, 4×4×4 k-mesh, further k-points of its own for the field's response): 33 s on 16 vCPUs (AMD EPYC)."]}}